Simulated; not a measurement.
{"formula": "BiSbS3", "space_group": "Pnma", "property": "effective masses", "method": {"name": "r²SCAN+rVV10 without spin–orbit coupling or phonons, as the bare bands' conductivity masses, averaged over each edge's carriers at 300 K", "program": "The DFT code and BoltzTraP2 26.3.1", "known_error": "Without spin–orbit coupling, masses in compounds of Tl, Pb, Bi, Po or At can be far off, and in our tests on two lead chalcogenides were about four times the measured ones or more."}, "notes": ["The layers lie in the bc plane.", "A carrier's mass is the harmonic mean over directions.", "The distance to the next band is the least at one k-point, among the states within 0.1 eV of the edge.", "Spin–orbit coupling on its heavy atoms can change the masses markedly.", "Coordinates of k are in the reciprocal axes of the conventional cell.", "The remaining notes are on the crystal's structure and ground state.", "Without spin–orbit coupling, the gap in r²SCAN+rVV10 of a compound of Pb, Bi or Po can be far wider than the real one, as it is in PbTe and Bi₂Te₃.", "With spin–orbit coupling a gap in r²SCAN+rVV10 is usually too narrow, so it needn't be nearer the real one than the gap without."], "structure": {"cell": {"a": 11.317, "b": 3.932, "c": 11.14}, "sites": [["Bi", "4c", 0.0083, 0.25, 0.1695], ["Sb", "4c", 0.3481, 0.25, 0.9595], ["S", "4c", 0.0501, 0.25, 0.624], ["S", "4c", 0.2069, 0.25, 0.3097], ["S", "4c", 0.3775, 0.25, 0.56]], "relaxed_in": "r²SCAN+rVV10", "starting_structure": "a calculated one from the Materials Project"}, "values": {"electron_mass_mₑ": 0.35, "electron_masses_by_direction_mₑ": {"along a": 0.27, "along b": 0.38, "along c": 0.42}, "electron_mass_within_layers_mₑ": 0.4, "electron_density_of_states_mass_mₑ": 0.34, "effective_density_of_conduction_states_at_300_K_per_cm3": 4.9e+18, "conduction_bottom_at": "Γ", "distance_to_the_next_conduction_band_eV": 0.4, "hole_mass_mₑ": 1.7, "hole_masses_by_direction_mₑ": {"along a": 1.6, "along c": 1.6, "along b": 1.8}, "hole_mass_within_layers_mₑ": 1.7, "hole_density_of_states_mass_mₑ": 2.9, "effective_density_of_valence_states_at_300_K_per_cm3": 1.2e+20, "valence_top_at": "near k = (0.34, 0, 0)", "distance_to_the_next_valence_band_eV": 0.0}, "ground_state": {"method": "r²SCAN+rVV10", "program": "dft", "energy_above_hull_meV_per_atom": 2, "magnetic_order": "none"}, "run_times": {"this_property": ["r²SCAN+rVV10 single point with band energies, 6 runs (20 atoms, 20 k-points): from 10 s (bands at 28 k-points) to 31 s (bands at 320 k-points) on 16 vCPUs (AMD EPYC), summing to 2.2 min.", "r²SCAN+rVV10 single point with band energies (20 atoms, 20 k-points, bands at 1 k-point): 14 s on 4 vCPUs (AMD EPYC).", "BoltzTraP2, band interpolation and Boltzmann transport (20 atoms, 7 bands, 651 irreducible k-points): 10 s on 4 vCPUs (AMD EPYC).", "Together these used 37 vCPU-minutes."]}}